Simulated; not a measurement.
{"material": "amorphous HfSiO₄", "defect": "Ta in place of Hf", "method": "These results are calculated by density functional theory, in the hybrid HSE06 unless a key names another functional. The film is modelled by 6 periodic cells, with no surface, which were chosen from 8 for a low energy, a wide gap and few dangling bonds. First the learned potential PET-MAD-S 1.6 quenched them from the melt at about 70 K/ps, with springs to keep hot anions from pairing. r²SCAN then aged each by keeping whichever of over 100 local disturbances lowered it, and r²SCAN+rVV10 relaxed it to zero stress. Plain r²SCAN then relaxed its atoms once more. Each site is a random Hf atom of a cell. The film only relaxes about the defect, and isn't melted or annealed with it, so an impurity that was there during growth may be bonded otherwise. Our plane-wave PAW DFT code relaxed each charge at fixed volume and spin, first in r²SCAN (500 eV) from distorted starts and from the neighbouring charges' structures, and then in HSE06 (450 eV) from the best of those, at Γ. Spin–orbit coupling and zero-point motion are left out. Charged cells have Kumagai and Oba's correction, and vertical levels that of Gake et al., both in our own code, with the film's dielectric constants from perturbation theory in r²SCAN, at Γ in one to three of its cells.", "known_error": "In our tests, mostly on vacancies, H and main-group guests in oxides and nitrides, a site's thermodynamic level in HSE06 moved by 0.05 eV in VASP at the same structures (root mean square), by 0.2 in a cell four times as large, and by 0.2 with 60% more starts, which moved a mean of six sites by 0.1. Most hardly moved, and a few by 1 eV or more. Those starts moved HSE06's vertical levels by 0.4 eV, and formation energies in both HSE06 and r²SCAN by 0.2, apart from two sites in Si₃N₄. Where we compared them, HSE06's gaps of such cells lay from about 1.5 eV under measured ones (SiO₂ and AlN) to about 1 over (Nb₂O₅), so whether a level near an edge is in a real film's gap isn't settled.", "check_against_measurements": "In HSE06, eleven vertical levels in amorphous oxides were 0.9 eV from measured absorption, photoemission and detrapping energies (root mean square), which misses our bar of 0.6, though an absorption also has the attraction that these leave out. The error in a change was 1.2 eV, against 2.1 for predicting none. HSE06's thermodynamic levels in two silicate glasses failed against redox potentials in melts: under 80% of pairs were in order, and changes were worse than predicting none. A melt compensates each charge and these cells don't, and the errors follow the defect's charge, by about 1 eV for each unit.", "definitions": "A level is the Fermi level at which two relaxed charges are equal in energy, whatever barrier lies between them. A vertical level keeps the atoms of its first charge, and has no attraction between electron and hole. Each method's edges are its own highest filled and lowest empty levels of the same cell with nothing added. They can be tail states, and they and the film's own traps can lie on the miscoordinated atoms that a fast quench leaves. U is the level at which a charge gains an electron less that at which it loses one. It is given only at sites where every carrier is on or beside the defect, and the spin on the Ta changes in both steps with no bond between anions made or broken, so its mean needn't be the difference of the mean levels. A carrier counts as spread if under about half of it lies in a sphere of 15 atoms' volume. So small a cell can't hold a shallow, hydrogen-like state. A state with no unpaired electron is spin-restricted. Each method has its own state of each charge, which is the lowest that it found, except that one with a spread carrier has to be 0.7 eV lower to count, and one with a carrier trapped elsewhere 0.5 eV. Charges that weren't tried can be lower, as the film itself can trap further carriers. A bond is any contact within 0.45 Å of the covalent radii's sum that no third atom bridges at over 80°. Formation energies have the Fermi level at the method's own valence edge, and exchange atoms with bcc Ta and hcp Hf. They leave out what the glass itself gained, where undoing the defect shows a gain. If the Ta held all the change, its formal valence would be the charge plus 4. An atom's spin or share is that in its Voronoi cell.", "charges_tried": ["+1", "0", "−1"], "site": "5 of 6", "place_angstrom": [0.06, 0.48, 0.44], "bonds_of_the_Hf_that_was_there_in_r2scan": "O at 1.94, O at 2.06, O at 2.06, O at 2.07, O at 2.09, O at 2.39 Å", "the_host_cells_atoms_by_number_of_bonds_in_r2scan": {"Hf": {"5": 5, "6": 9, "7": 4}, "O": {"2": 40, "3": 29, "4": 3}, "Si": {"4": 18}}, "structure_before_relaxing_made_from_the_r2scan_host": {"lattice_angstrom": [[11.917, 0.089, -0.048], [0.1, 10.959, -0.023], [-0.044, -0.022, 11.707]], "positions_angstrom": {"Hf1": [8.77, 1.28, 11.3], "Hf2": [3.52, 7.93, 1.06], "Hf3": [5.63, 10.28, 0.23], "Hf4": [7.26, 10.35, 9.0], "Hf5": [11.68, 1.98, 4.82], "Hf6": [3.83, 9.63, 4.35], "Hf7": [6.43, 8.06, 6.2], "Hf8": [4.87, 8.41, 9.19], "Hf9": [7.52, 6.52, 8.94], "Hf10": [10.15, 3.34, 2.2], "Hf11": [7.11, 8.44, 2.9], "Hf12": [7.24, 3.29, 9.19], "Hf13": [11.33, 5.19, 5.19], "Hf14": [0.29, 3.2, 10.49], "Hf15": [1.76, 10.79, 9.39], "Hf16": [8.92, 8.49, 11.28], "Hf17": [10.35, 4.05, 7.98], "O18": [3.36, 3.97, 8.41], "O19": [3.06, 6.53, 9.05], "O20": [10.43, 0.71, 10.25], "O21": [10.52, 1.32, 3.08], "O22": [12.01, 10.23, 8.63], "O23": [5.75, 6.94, 8.07], "O24": [9.33, 9.65, 9.22], "O25": [10.73, 4.71, 10.14], "O26": [1.11, 6.04, 4.98], "O27": [8.04, 8.33, 4.79], "O28": [8.25, 10.84, 2.82], "O29": [1.53, 7.56, 7.08], "O30": [10.36, 8.79, 5.96], "O31": [9.82, 6.41, 4.9], "O32": [5.85, 2.89, 10.71], "O33": [8.52, 4.91, 8.46], "O34": [10.9, 3.3, 6.06], "O35": [6.68, 6.6, 2.67], "O36": [0.69, 7.6, 9.62], "O37": [2.1, 0.93, 7.92], "O38": [6.04, 6.36, 5.38], "O39": [10.88, 8.17, 11.49], "O40": [10.05, 0.55, 7.5], "O41": [5.52, 9.01, 1.8], "O42": [1.62, 1.9, 5.44], "O43": [7.21, 8.32, 9.88], "O44": [6.12, 0.85, 1.35], "O45": [4.07, 4.96, 10.86], "O46": [11.17, 2.48, 0.46], "O47": [8.79, 6.39, 10.75], "O48": [5.72, 9.12, 4.58], "O49": [7.51, 0.25, 7.24], "O50": [1.34, 0.48, 1.91], "O51": [11.59, 3.72, 3.56], "O52": [8.39, 8.41, 1.4], "O53": [8.7, 1.75, 5.4], "O54": [8.72, 2.66, 7.79], "O55": [5.89, 9.38, 7.68], "O56": [8.45, 2.06, 1.49], "O57": [3.17, 10.62, 5.87], "O58": [5.26, 4.59, 3.55], "O59": [1.71, 7.49, 0.34], "O60": [3.64, 10.64, 0.53], "O61": [10.53, 9.63, 3.43], "O62": [11.61, 11.06, 5.31], "O63": [3.98, 2.03, 6.62], "O64": [7.8, 10.4, 11.31], "O65": [11.17, 5.58, 7.12], "O66": [5.84, 3.29, 7.88], "O67": [8.3, 7.44, 7.07], "O68": [1.64, 4.57, 10.28], "O69": [4.63, 8.21, 11.17], "O70": [11.74, 2.81, 8.69], "O71": [3.7, 0.37, 3.22], "O72": [0.91, 9.76, 11.18], "O73": [3.19, 7.84, 5.03], "O74": [5.96, 4.7, 0.99], "O75": [5.39, 10.35, 9.91], "O76": [4.39, 4.5, 6.05], "O77": [10.21, 10.81, 1.0], "O78": [7.63, 1.3, 9.68], "O79": [8.87, 3.71, 3.67], "O80": [2.84, 9.01, 8.9], "O81": [6.82, 2.05, 3.62], "O82": [2.78, 9.19, 2.49], "O83": [6.51, 5.19, 10.09], "O84": [8.66, 3.46, 10.85], "O85": [9.91, 4.9, 1.0], "O86": [6.94, 3.88, 5.46], "O87": [0.75, 8.63, 4.77], "O88": [1.23, 1.33, 10.74], "O89": [4.13, 6.35, 1.94], "Si90": [8.7, 1.27, 6.96], "Si91": [7.29, 1.24, 2.34], "Si92": [7.84, 2.89, 4.58], "Si93": [0.51, 8.15, 11.15], "Si94": [2.66, 1.13, 6.41], "Si95": [5.55, 4.38, 11.16], "Si96": [5.65, 4.84, 5.11], "Si97": [10.5, 10.73, 8.84], "Si98": [9.23, 7.66, 5.71], "Si99": [9.9, 10.86, 2.62], "Si100": [9.46, 4.92, 11.15], "Si101": [11.31, 9.56, 4.89], "Si102": [1.93, 7.63, 8.61], "Si103": [4.38, 3.44, 7.26], "Si104": [5.5, 5.56, 2.29], "Si105": [2.92, 10.8, 1.99], "Si106": [3.04, 4.97, 9.63], "Si107": [1.69, 7.47, 5.45], "Ta108": [0.06, 0.48, 0.44]}}, "gap_in_hse06_ev": 5.92, "gap_in_r2scan_ev": 4.71, "levels": [{"charges": "+1/0", "above_valence_edge_in_hse06_ev": 4.36, "below_conduction_edge_in_hse06_ev": 1.56, "above_valence_edge_in_r2scan_ev": 3.55}, {"charges": "0/−1", "above_valence_edge_in_hse06_ev": 4.79, "below_conduction_edge_in_hse06_ev": 1.13, "above_valence_edge_in_r2scan_ev": 3.96}], "vertical_levels": [{"from_charge": "+1", "to_charge": "0", "above_valence_edge_in_hse06_ev": 5.69, "below_conduction_edge_in_hse06_ev": 0.23}, {"from_charge": "0", "to_charge": "+1", "above_valence_edge_in_hse06_ev": 2.58, "below_conduction_edge_in_hse06_ev": 3.34}, {"from_charge": "0", "to_charge": "−1", "above_valence_edge_in_hse06_ev": 6.14, "below_conduction_edge_in_hse06_ev": -0.22, "notes_on_hse06": ["Here it lies within the conduction band."]}, {"from_charge": "−1", "to_charge": "0", "above_valence_edge_in_hse06_ev": 3.54, "below_conduction_edge_in_hse06_ev": 2.38}], "u_by_charge_in_hse06_ev": {"0": 0.43}, "states_in_hse06": [{"charge": "+1", "unpaired_electrons": 0, "lowest_of_the_charges_tried_at_fermi_levels": "below 4.36 eV", "formation_energy_in_r2scan_ev": -0.22, "correction_included_in_hse06_ev": 0.0, "bonds_of_the_added_Ta": "O at 1.91, O at 1.95, O at 1.95, O at 2.00, O at 2.04, O at 2.07 Å", "unpaired_electrons_tried_in_either_method": [0], "starts": {"HSE06": 1, "r²SCAN": 9}, "largest_force_ev_per_angstrom": 0.036, "relaxed_positions_of_atoms_that_moved_over_0.15_angstrom": {"Hf1": [7.5, 1.68, 11.42], "Hf3": [5.87, 9.83, 0.28], "Hf6": [3.91, 9.63, 4.17], "Hf12": [7.29, 3.39, 8.96], "Hf16": [8.88, 8.63, 11.18], "O18": [3.18, 4.03, 8.32], "O19": [3.08, 6.53, 9.21], "O20": [10.56, 0.62, 10.36], "O28": [8.41, 10.72, 2.86], "O29": [1.74, 7.46, 7.12], "O32": [5.93, 2.82, 10.89], "O37": [2.14, 0.79, 7.81], "O40": [10.02, 0.65, 7.65], "O41": [5.28, 9.02, 2.12], "O44": [6.34, 0.73, 1.27], "O45": [4.05, 4.72, 10.81], "O46": [11.36, 2.44, 0.56], "O50": [1.3, 0.4, 1.57], "O52": [7.68, 8.71, 1.06], "O54": [8.7, 2.74, 7.63], "O57": [3.32, 10.66, 5.69], "O60": [3.69, 10.26, 0.48], "O61": [10.62, 9.55, 3.58], "O62": [11.52, 11.09, 5.44], "O64": [7.73, 10.56, 11.12], "O66": [5.68, 3.39, 7.96], "O69": [4.82, 8.06, 11.26], "O71": [3.61, 0.37, 3.02], "O77": [10.47, 10.58, 1.15], "O78": [7.5, 1.41, 9.44], "O81": [6.85, 1.88, 3.66], "O82": [2.6, 9.16, 2.49], "O84": [8.44, 3.54, 10.86], "O87": [0.82, 8.71, 5.0], "Si91": [7.43, 1.08, 2.42], "Si99": [10.08, 10.78, 2.71], "Si101": [11.34, 9.56, 5.06], "Si105": [2.86, 10.69, 1.82], "Ta108": [-0.11, 0.48, 0.29]}}, {"charge": "0", "unpaired_electrons": 1, "carriers": "on or beside the defect", "lowest_of_the_charges_tried_at_fermi_levels": "above 4.36 eV and below 4.79 eV", "formation_energy_in_r2scan_ev": 3.33, "bonds_of_the_added_Ta": "O at 1.87, O at 2.03, O at 2.05, O at 2.08, O at 2.12, O at 2.27 Å", "atoms_with_most_spin": [{"atom": "Ta108", "spin": 0.7}], "unpaired_electrons_tried_in_either_method": [1], "starts": {"HSE06": 1, "r²SCAN": 11}, "largest_force_ev_per_angstrom": 0.049, "relaxed_positions_of_atoms_that_moved_over_0.15_angstrom": {"O46": [11.02, 2.39, 0.41], "O50": [1.3, 0.45, 1.76]}}, {"charge": "−1", "unpaired_electrons": 0, "carriers": "on or beside the defect", "lowest_of_the_charges_tried_at_fermi_levels": "above 4.79 eV", "formation_energy_in_r2scan_ev": 7.3, "correction_included_in_hse06_ev": 0.26, "bonds_of_the_added_Ta": "O at 1.89, O at 2.09, O at 2.09, O at 2.15, O at 2.19, O at 2.23 Å", "other_minima": [{"uncorrected_energy_over_this_in_hse06_ev": 0.18, "unpaired_electrons": 2}], "unpaired_electrons_tried_in_either_method": [0, 2], "starts": {"HSE06": 2, "r²SCAN": 16}, "largest_force_ev_per_angstrom": 0.054, "relaxed_positions_of_atoms_that_moved_over_0.15_angstrom": {"Hf1": [8.91, 1.4, 11.34], "Hf3": [5.9, 9.91, 0.33], "Hf6": [3.91, 9.59, 4.09], "Hf11": [6.96, 8.38, 3.0], "Hf14": [0.23, 2.96, 10.55], "Hf15": [1.74, 10.64, 9.19], "O18": [3.28, 3.78, 8.47], "O19": [2.92, 6.29, 9.08], "O22": [11.94, 10.15, 8.44], "O29": [1.68, 7.51, 7.04], "O37": [2.11, 0.7, 7.67], "O41": [5.22, 8.93, 2.13], "O42": [1.67, 1.87, 5.29], "O44": [6.13, 0.53, 1.47], "O46": [10.81, 2.38, 0.43], "O49": [7.39, 0.41, 7.28], "O50": [1.43, 0.62, 1.53], "O52": [7.69, 8.64, 1.12], "O57": [3.33, 10.65, 5.59], "O58": [5.07, 4.65, 3.61], "O60": [3.73, 10.28, 0.45], "O64": [7.91, 10.51, 11.23], "O68": [1.64, 4.32, 10.46], "O69": [4.81, 8.07, 11.24], "O70": [11.61, 2.72, 8.7], "O71": [3.66, 0.37, 3.01], "O72": [0.9, 9.73, 10.99], "O73": [3.19, 7.86, 4.87], "O75": [5.48, 10.31, 10.05], "O78": [7.79, 1.38, 9.67], "O80": [2.9, 8.83, 8.93], "O82": [2.55, 9.23, 2.41], "O88": [1.41, 1.21, 10.42], "Si94": [2.73, 1.08, 6.23], "Si102": [1.94, 7.48, 8.6], "Si105": [2.91, 10.76, 1.78], "Si106": [2.95, 4.76, 9.71], "Ta108": [0.12, 0.55, 0.17]}}]}